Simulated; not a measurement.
{"formula": "SrUTaO6", "space_group": "P-31c", "property": "refractive index and optical absorption", "method": {"name": "r²SCAN+U by independent particles, moved to HSE06's gap, without excitons, local fields, phonons or spin–orbit coupling", "program": "dft", "known_error": "We have no test on magnets, and in our tests on 54 other crystals with direct gaps over 1.2 eV, it missed the refractive index measured below the gap by 3% on average."}, "notes": ["In a magnet one shift for all transitions is crude, and those within an ion's own shell, which colour many such crystals, are missing. With uranium, spin–orbit coupling could lower the edge by anything from almost nothing to about 1.2 eV, and no value from this spectrum is corrected for that. If p, d or f levels of uranium form a band edge, spin–orbit coupling mixes them, which can brighten a weak or forbidden transition, though not one that parity forbids, and can shrink the spread between polarisations. r²SCAN+U misplaces the f levels of uranium, so the transitions from or to them are unreliable.", "Spin–orbit coupling, which is left out, splits a partly filled f shell, and may change the gap and this spectrum markedly.", "The onsets share the error of HSE06's gap. We have no test on such magnets, and in our tests on four magnetic dioxides of actinides HSE06 missed the measured gap by 0.3 eV on average.", "Coordinates of k are in the reciprocal axes of the conventional cell.", "The remaining notes are on the crystal's structure and ground state.", "The ground state's moments on uranium are the spins alone, without the orbital moments that spin–orbit coupling brings. The real moments on uranium, and their order, may be quite different, or they may vanish.", "In our tests on UO₂, CeO₂ and CeF₃, the gap in r²SCAN+U was about 1 to 3 eV too narrow (against the measured gaps in Chen and Kaltsoyannis, J. Phys. Chem. C 126, 11426, 2022; Lukens et al., Chemical Science, 2023; and Itoh et al., Journal of Luminescence, 2009).", "With spin–orbit coupling a gap in r²SCAN+U is usually too narrow, so it needn't be nearer the real one than the gap without.", "r²SCAN+U can choose the wrong magnetic order, or give one to a crystal that really has none."], "caution": "The crystal's structure or ground state is in some doubt; see the notes after the results.", "structure": {"cell": {"a": 5.603, "c": 10.299}, "sites": [["Sr", "2b", 0, 0, 0], ["U", "2c", "1/3", "2/3", 0.25], ["Ta", "2d", "2/3", "1/3", 0.25], ["O", "12i", 0.0209, 0.3827, 0.6449]], "relaxed_in": "r²SCAN+U (U = 1 eV on uranium)", "starting_structure": "a calculated one from the Alexandria database"}, "values": {"refractive_index_at_long_wavelengths": 1.96, "electronic_permittivity": 3.83, "refractive_index_at_589_nm": 2.0, "refractive_index_at_589_nm_by_polarisation": {"across c": 2.06, "along c": 1.86}, "birefringence_at_long_wavelengths": 0.183, "birefringence_at_589_nm": 0.201, "abbe_number": 33, "onset_of_direct_absorption_at_1_per_μm_eV": 5.15, "onset_above_band_gap_eV": 1.52, "onset_of_direct_absorption_at_10_per_μm_eV": 5.51, "direct_absorption_at_589_nm_per_μm": 0, "efficiency_of_an_ideal_solar_cell_0.5_μm_thick_by_direct_absorption_percent": 0.1}, "ground_state": {"method": "r²SCAN+U", "program": "dft", "energy_above_hull_meV_per_atom": 48, "magnetic_order": "ferromagnetic", "kind_of_order_is_decided_in_this_method": false}, "notes_on_the_results": {"notes": ["Every transition is moved up by 1.28 eV, which makes the least direct gap 3.63 eV, as in HSE06. That is also its band gap.", "The transition across r²SCAN+U's least direct gap, at a point near k = (0.37, 0, 0), is forbidden or nearly so: its Kane energy 2|p|²/m is under 0.01 eV. The first transition at that point whose mean Kane energy is 1 eV or more lies 2.13 eV higher.", "Direct absorption that is under 1 per μm, but can still matter in a thick piece, begins at the least direct gap of 3.63 eV.", "Some polarisation reaches 1 per μm at 5.14 eV, and at 5.25 eV all of them do, a spread of 0.11 eV. By axis, it is first reached at 5.14 eV across c and 5.25 eV along c.", "Up to 11 eV, the mean ε₂, smoothed by 0.1 eV, has peaks of 4.3 at 6.1 eV and 5.1 at 7.4 eV.", "The remaining notes are on the crystal's structure and ground state.", "The magnetic order is undecided, since the lowest states are too close to rank with confidence."]}, "run_times": {"this_property": ["HSE06 single point with band energies, 2 runs (18 atoms, 32 k-points, bands at 2 k-points, spin-polarised): 1.8 to 2.3 min each on 16 vCPUs (Intel Xeon).", "PBEsol+U single point, 2 runs (18 atoms, 12 k-points, spin-polarised): 19 to 24 s each on 4 vCPUs (Intel Xeon).", "PBEsol+U search for the lowest filling of the orbitals (18 atoms, 12 k-points, spin-polarised, light settings): 54 s on 4 vCPUs (Intel Xeon).", "r²SCAN+U single point with independent-particle optics, 2 runs (18 atoms, 196 k-points, spin-polarised): 47 s (1 k-point for the optics, 71 empty bands) and 13 min (103 empty bands, k·p interpolation between the k-points) on 16 vCPUs (Intel Xeon).", "Together these used 5.0 vCPU-hours."]}}